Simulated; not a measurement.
{"series": "Permittivity and gap: rutile TiO₂, as a (hkl) film strained 50% of the way to the lattice of MoO₂", "what_changes": "the film's plane", "about": "These values are gathered from the members' own records, and the series may have further members that aren't given here. A pair of members is compared in the methods that have both. The methods disagree on it if two put it in opposite orders, each by more than any stated margin, and it's otherwise too close to tell if one is within that margin. Signs are counted likewise. A percentage is null where the mean size is within the margin. Agreement between methods doesn't show that they're right.", "quantities": [{"quantity": "1000 over the static permittivity normal to the film", "methods_and_checks": ["DFT in VASP at 0 K, in small ordered cells, from structures that the learned potential PET-MAD proposed. Each functional has its own relaxations. A ferroelectric cell's permittivity is that of one frozen domain. So a dopant or strain that makes it more polar can lower it here, and yet raise it at room temperature, by bringing the Curie point nearer. No such permittivity has a check against measurements. Of the checks against measurements that bear on such cells, r²SCAN+rVV10 passed 1 and missed 3, as the members' records say. Undoped rutile TiO₂ is much too soft here. Its permittivity in r²SCAN+rVV10 is about 270 along a and 440 along c, against a measured 90 and 167 at room temperature, and 115 and 251 at 4 K (Samara and Peercy). So it probably turns polar too readily with strain or dopants. In PBEsol even the stress-free crystal distorts, by its vibration at (½, ½, ¼), which the real one doesn't."], "members": [{"member": "(001)", "note": "Its own record lists a doubt.", "r²SCAN+rVV10": 4.9, "PBEsol": 4.3, "LDA": 3.7}, {"member": "(100)", "note": "Its own record lists a doubt.", "r²SCAN+rVV10": 6.0, "PBEsol": 6.7, "LDA": 7.6}, {"member": "(101)", "note": "Its own record lists a doubt.", "r²SCAN+rVV10": 4.1, "PBEsol": 3.5, "LDA": 2.8}, {"member": "(110)", "r²SCAN+rVV10": 9.9, "PBEsol": 8.1, "LDA": 11.2}, {"member": "(111)", "r²SCAN+rVV10": 5.7, "PBEsol": 4.3, "LDA": 5.6}], "agreement": {"margin": 0.3, "all methods": {"on_each_member's_sign": {"agree": 5, "disagree": 0}, "on_each_pair's_order": {"agree": 8, "disagree": 0, "too_close_to_tell": 2}}, "PBEsol against r²SCAN+rVV10": {"on_each_member's_sign": {"agree": 5, "disagree": 0}, "on_each_pair's_order": {"agree": 8, "disagree": 0, "too_close_to_tell": 2}, "mean_difference": -0.74, "mean_absolute_difference_as_percent_of_the_mean_size": 16.7, "mean_absolute_difference_in_changes_between_members_as_percent_of_their_mean_size": 45.7}, "LDA against r²SCAN+rVV10": {"on_each_member's_sign": {"agree": 5, "disagree": 0}, "on_each_pair's_order": {"agree": 9, "disagree": 0, "too_close_to_tell": 1}, "mean_difference": 0.06, "mean_absolute_difference_as_percent_of_the_mean_size": 18.0, "mean_absolute_difference_in_changes_between_members_as_percent_of_their_mean_size": 65.4}}}, {"quantity": "1000 over the mean static permittivity", "methods_and_checks": ["DFT in VASP at 0 K, in small ordered cells, from structures that the learned potential PET-MAD proposed. Each functional has its own relaxations. A ferroelectric cell's permittivity is that of one frozen domain. So a dopant or strain that makes it more polar can lower it here, and yet raise it at room temperature, by bringing the Curie point nearer. No such permittivity has a check against measurements. Of the checks against measurements that bear on such cells, r²SCAN+rVV10 passed 1 and missed 3, as the members' records say. Undoped rutile TiO₂ is much too soft here. Its permittivity in r²SCAN+rVV10 is about 270 along a and 440 along c, against a measured 90 and 167 at room temperature, and 115 and 251 at 4 K (Samara and Peercy). So it probably turns polar too readily with strain or dopants. In PBEsol even the stress-free crystal distorts, by its vibration at (½, ½, ¼), which the real one doesn't."], "members": [{"member": "(001)", "note": "Its own record lists a doubt.", "r²SCAN+rVV10": 6.9, "PBEsol": 6.7, "LDA": 5.7}, {"member": "(100)", "note": "Its own record lists a doubt.", "r²SCAN+rVV10": 4.5, "PBEsol": 4.6, "LDA": 5.5}, {"member": "(101)", "note": "Its own record lists a doubt.", "r²SCAN+rVV10": 4.1, "PBEsol": 4.0, "LDA": 2.6}, {"member": "(110)", "r²SCAN+rVV10": 8.6, "PBEsol": 7.4, "LDA": 8.5}, {"member": "(111)", "r²SCAN+rVV10": 6.2, "PBEsol": 5.0, "LDA": 6.4}], "agreement": {"margin": 0.3, "all methods": {"on_each_member's_sign": {"agree": 5, "disagree": 0}, "on_each_pair's_order": {"agree": 8, "disagree": 1, "too_close_to_tell": 1}}, "PBEsol against r²SCAN+rVV10": {"on_each_member's_sign": {"agree": 5, "disagree": 0}, "on_each_pair's_order": {"agree": 10, "disagree": 0}, "mean_difference": -0.52, "mean_absolute_difference_as_percent_of_the_mean_size": 9.2, "mean_absolute_difference_in_changes_between_members_as_percent_of_their_mean_size": 32.5}, "LDA against r²SCAN+rVV10": {"on_each_member's_sign": {"agree": 5, "disagree": 0}, "on_each_pair's_order": {"agree": 8, "disagree": 1, "too_close_to_tell": 1}, "mean_difference": -0.32, "mean_absolute_difference_as_percent_of_the_mean_size": 13.2, "mean_absolute_difference_in_changes_between_members_as_percent_of_their_mean_size": 56.1}}}, {"quantity": "the permittivity between fields of ±1 MV/cm normal to the film", "methods_and_checks": ["DFT in VASP at 0 K, in small ordered cells, from structures that the learned potential PET-MAD proposed. Each functional has its own relaxations. Of the checks against measurements that bear on such cells, r²SCAN+rVV10 passed none and missed 1, as the members' records say."], "members": [{"member": "(001)", "note": "Its own record lists a doubt.", "r²SCAN+rVV10": 222.0, "PBEsol": 274.0, "LDA": 453.0}, {"member": "(100)", "note": "Its own record lists a doubt.", "r²SCAN+rVV10": 153.0, "PBEsol": 195.0, "LDA": 126.0}, {"member": "(101)", "note": "The field switches it in PBEsol. Its own record lists a doubt.", "r²SCAN+rVV10": 348.0, "PBEsol": 430.0, "LDA": 321.0}, {"member": "(110)", "r²SCAN+rVV10": 97.0, "PBEsol": 114.0, "LDA": 86.9}, {"member": "(111)", "r²SCAN+rVV10": 165.0, "PBEsol": 207.0, "LDA": 167.0}], "agreement": {"margin": 9.6, "all methods": {"on_each_member's_sign": {"agree": 5, "disagree": 0}, "on_each_pair's_order": {"agree": 9, "disagree": 1}}, "PBEsol against r²SCAN+rVV10": {"on_each_member's_sign": {"agree": 5, "disagree": 0}, "on_each_pair's_order": {"agree": 10, "disagree": 0}, "mean_difference": 47.0, "mean_absolute_difference_as_percent_of_the_mean_size": 23.9, "mean_absolute_difference_in_changes_between_members_as_percent_of_their_mean_size": 24.5}, "LDA against r²SCAN+rVV10": {"on_each_member's_sign": {"agree": 5, "disagree": 0}, "on_each_pair's_order": {"agree": 9, "disagree": 1}, "mean_difference": 33.8, "mean_absolute_difference_as_percent_of_the_mean_size": 30.2, "mean_absolute_difference_in_changes_between_members_as_percent_of_their_mean_size": 95.4}}}, {"quantity": "the gap, in eV", "methods_and_checks": ["DFT in VASP at 0 K, in small ordered cells, from structures that the learned potential PET-MAD proposed. Each functional has its own relaxations, but for the hybrids and any G₀W₀, which are on the r²SCAN+rVV10 structures. Of the checks against measurements that bear on such cells, HSE06 passed 1 and missed none, as the members' records say."], "members": [{"member": "(001)", "note": "Its own record lists a doubt.", "r²SCAN+rVV10": 2.36, "PBEsol": 2.03, "LDA": 1.96, "HSE06": 3.53, "dielectric-dependent hybrid": 3.24}, {"member": "(100)", "note": "Its own record lists a doubt.", "r²SCAN+rVV10": 2.33, "PBEsol": 1.98, "LDA": 1.95, "HSE06": 3.5, "dielectric-dependent hybrid": 3.13}, {"member": "(101)", "note": "Its own record lists a doubt.", "r²SCAN+rVV10": 2.29, "PBEsol": 1.96, "LDA": 1.9, "HSE06": 3.47, "dielectric-dependent hybrid": 3.13}, {"member": "(110)", "r²SCAN+rVV10": 2.33, "PBEsol": 1.98, "LDA": 1.93, "HSE06": 3.5, "dielectric-dependent hybrid": 3.18}, {"member": "(111)", "r²SCAN+rVV10": 2.3, "PBEsol": 1.96, "LDA": 1.91, "HSE06": 3.49, "dielectric-dependent hybrid": 3.17}], "agreement": {"margin": 0.02, "all methods": {"on_each_member's_sign": {"agree": 5, "disagree": 0}, "on_each_pair's_order": {"agree": 3, "disagree": 1, "too_close_to_tell": 6}}, "PBEsol against r²SCAN+rVV10": {"on_each_member's_sign": {"agree": 5, "disagree": 0}, "on_each_pair's_order": {"agree": 4, "disagree": 0, "too_close_to_tell": 6}, "mean_difference": -0.34, "mean_absolute_difference_as_percent_of_the_mean_size": 14.6, "mean_absolute_difference_in_changes_between_members_as_percent_of_their_mean_size": 35.3}, "LDA against r²SCAN+rVV10": {"on_each_member's_sign": {"agree": 5, "disagree": 0}, "on_each_pair's_order": {"agree": 6, "disagree": 0, "too_close_to_tell": 4}, "mean_difference": -0.392, "mean_absolute_difference_as_percent_of_the_mean_size": 16.9, "mean_absolute_difference_in_changes_between_members_as_percent_of_their_mean_size": 29.4}, "HSE06 against r²SCAN+rVV10": {"on_each_member's_sign": {"agree": 5, "disagree": 0}, "on_each_pair's_order": {"agree": 6, "disagree": 0, "too_close_to_tell": 4}, "mean_difference": 1.18, "mean_absolute_difference_as_percent_of_the_mean_size": 50.6, "mean_absolute_difference_in_changes_between_members_as_percent_of_their_mean_size": 29.4}, "dielectric-dependent hybrid against r²SCAN+rVV10": {"on_each_member's_sign": {"agree": 5, "disagree": 0}, "on_each_pair's_order": {"agree": 5, "disagree": 1, "too_close_to_tell": 4}, "mean_difference": 0.848, "mean_absolute_difference_as_percent_of_the_mean_size": 36.5, "mean_absolute_difference_in_changes_between_members_as_percent_of_their_mean_size": 111.8}}}]}